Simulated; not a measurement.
{"molecule": "SiCl2(AsH3)", "what": "The cross section and rate for the ionisation of (arsine)dichlorosilicon by electrons, with its polarisability, in the gas", "formula": "H3AsCl2Si", "ligands": {"AsH3": "arsine"}, "about": "Each species is calculated as one molecule in vacuum, in its lowest form found. Molecules are chosen to fill series, and some have never been made.", "series": ["The ions of MCl2(AsH3), in the gas", "The ions of SiCl2L (L neutral), in the gas"], "method": {"structure": "The lowest form found of the neutral, a singlet, from starts that the learned potential OrbMol-v2 proposed. It was relaxed in ωB97X-D3(BJ), in PySCF.", "cross_section": "The binary-encounter-Bethe (BEB) model of Kim and Rudd (Phys. Rev. A 50, 3954), a formula with no fitted constant, on the binding and kinetic energies of Hartree–Fock orbitals from PySCF 2.15.1. Those are in def2-TZVP. The level with the largest share (94%) of the orbital that ωB97X-D3(BJ)'s ion lacks is moved to ωB97M-V's vertical ionisation energy, as is any that lies above that, and the others keep Hartree–Fock's energies, which are often too deep. The rates depend strongly on those levels, so they're rougher than the peak. It's the total over all the ions that a collision gives, but leaves out excitation followed by autoionisation. Orbitals of like energies are listed together. Atoms beyond Ne have that basis uncontracted, and SBKJC core potentials, after Huo and Kim (Chem. Phys. Lett. 319, 576). Ionisation from those cores is left out.", "on_G₀W₀'s_levels": "The same sum, on ωB97X-D3(BJ)'s orbitals in that basis, with their binding energies from PySCF's G₀W₀ (density-fitted, by analytic continuation), and with no level moved. Each estimates a band of the photoelectron spectrum, without spin–orbit coupling, though beyond about 20 eV a real band often breaks up into satellites. Levels that DFT puts deeper than 40 eV only keep DFT's energies, and are marked so. A level's make-up is Löwdin's, in the free atoms' orbitals.", "dipole_and_polarisability": "ωB97M-V without its VV10 term, in PySCF, with all electrons in x2c-TZVPPall and diffuse functions. The polarisability is the electronic part alone, from the dipole in small static fields."}, "checks_against_measurements": ["On 13 measured peak cross sections of main-group molecules (etchants, CO2 and halides of Si, Ga, Ge and Sn), BEB on Hartree–Fock's levels is off by a mean of 1.54 Å² (20.6%), and it misses the limits that were set beforehand (20% in values, 50% in their differences, and 85% of those with the right sign). Its mean signed error is -9.8%, and its largest is 3.71 Å². Its differences between related molecules are 38% off, and 10 of the 11 that are clearly not zero have the right sign. On those 13, BEB on G₀W₀'s levels is off by 22.7%, and misses the limits too. On 7 more (alcohols, oxides of nitrogen and C2H2), which are too few to judge, the two are off by 12.5% and 20.6%, or 16.1% and 19.5% with a rough value for SiMe4.", "The rates, and the cross sections away from the peak, aren't checked.", "On 240 measured photoelectron bands up to 20 eV, of 50 small closed-shell molecules with no metal (matched in order), G₀W₀ is off by a mean of 0.24 eV (1.6%) and at most 1.0 eV, which passes the limit of 3% that was set beforehand. On 58 measured first bands of closed shells, many with heavy atoms, G₀W₀ is off by a mean of 0.15 eV (1.3%) and at most 0.5 eV, which passes the limit of 3% that was set beforehand. Radicals' aren't checked.", "On 16 measured polarisabilities (of hydrides, halides, three metallocenes and OsO4), ωB97M-V is off by a mean of 0.31 Å³ (3.6%), which passes the limit of 6% that was set beforehand, as do its trends. It had no case like this one, so this counts as unchecked."], "vertical_ionisation_energy_eV": {"ωB97M-V": 8.69, "PBE0-D3(BJ)": 8.5, "r²SCAN-D4": 8.39, "B2GP-PLYP-D3(BJ)": 8.57, "CCSD(T)": 8.66}, "Hartree–Fock_orbitals_[binding_eV,kinetic_eV,electrons]": [[8.8, 16.0, 2, "moved to the ionisation energy"], [11.5, 20.9, 2], [11.8, 24.5, 2], [12.4, 22.9, 2], [13.2, 20.1, 2], [13.9, 17.4, 2], [14.1, 21.9, 2], [15.3, 14.9, 4], [17.9, 14.5, 2], [24.6, 9.9, 2], [28.9, 14.8, 2], [29.7, 12.9, 2]], "BEB_cross_section_Å²": {"10 eV": 0.358, "12 eV": 0.965, "15 eV": 2.81, "20 eV": 6.54, "30 eV": 11.2, "50 eV": 14.4, "70 eV": 14.6, "100 eV": 13.7, "200 eV": 10.2, "500 eV": 5.73, "1000 eV": 3.4}, "its_peak": {"eV": 62, "Å²": 14.7}, "BEB_rate_coefficient_for_Maxwellian_electrons_m³_per_s": {"kT = 2 eV": {"value": 5.7e-16, "with_the_methods'_highest_and_lowest_ionisation_energies": [5.7e-16, 6.6e-16]}, "kT = 3 eV": {"value": 4e-15, "with_the_methods'_highest_and_lowest_ionisation_energies": [4e-15, 4.4e-15]}, "kT = 5 eV": {"value": 2.4e-14, "with_the_methods'_highest_and_lowest_ionisation_energies": [2.4e-14, 2.5e-14]}, "kT = 10 eV": {"value": 1.1e-13, "with_the_methods'_highest_and_lowest_ionisation_energies": [1.1e-13, 1.2e-13]}}, "on_G₀W₀'s_levels": {"G₀W₀_levels_[binding_eV,kinetic_eV,electrons,make-up]": [[8.8, 17.1, 2, "31% Si 3s, 29% Si 3p"], [10.9, 21.5, 2, "66% Cl 3p"], [11.0, 24.7, 2, "99% Cl 3p"], [11.5, 23.0, 2, "96% Cl 3p"], [12.3, 19.8, 2, "82% Cl 3p"], [13.1, 17.3, 2, "51% Cl 3p, 23% As 4p"], [13.2, 21.5, 2, "77% Cl 3p"], [14.6, 15.0, 4, "47% H 1s, 45% As 4p"], [16.4, 14.3, 2, "39% Cl 3p, 35% Si 3s"], [22.1, 10.1, 2, "60% As 4s, 31% H 1s"], [24.3, 14.9, 2, "89% Cl 3s"], [25.0, 12.7, 2, "78% Cl 3s"]], "BEB_cross_section_Å²": {"10 eV": 0.321, "12 eV": 1.13, "15 eV": 3.49, "20 eV": 7.67, "30 eV": 12.8, "50 eV": 16.1, "70 eV": 16.2, "100 eV": 15.1, "200 eV": 11.2, "500 eV": 6.2, "1000 eV": 3.67}, "its_peak": {"eV": 60, "Å²": 16.3}, "BEB_rate_coefficient_for_Maxwellian_electrons_m³_per_s": {"kT = 2 eV": 6.5e-16, "kT = 3 eV": 4.7e-15, "kT = 5 eV": 2.8e-14, "kT = 10 eV": 1.3e-13}, "agreement": "Its first level, at 8.76 eV, is 1% above ωB97M-V's vertical ionisation energy. Its peak is 11% above that on Hartree–Fock's levels, and its rate at kT = 3 eV is 17% above theirs."}, "in_ωB97M-V": {"dipole_moment_D": 4.08, "mean_polarisability_Å³": 14.5}, "atoms_in_ωB97X-D3(BJ)_Å": "Si 0.000 0.000 0.000; Cl 1.555 -0.247 1.440; Cl -1.529 -1.182 0.906; As -0.843 1.915 1.476; H -0.977 1.522 2.916; H -0.045 3.180 1.625; H -2.202 2.515 1.243", "run_times": ["ωB97X-D3(BJ) relaxations of a neutral species, with its vibrations, and its single points in four functionals and with spin–orbit coupling, and its ions at that structure, its Hartree–Fock orbitals and its dipole in small fields, in PySCF (7 atoms): 315 s on 4 vCPUs (AMD EPYC).", "ωB97X-D3(BJ) single points of a neutral and its cation, with the neutral's Hartree–Fock orbitals and G0W0 levels, in PySCF (7 atoms): 64 s on 4 vCPUs (Intel Xeon)."]}